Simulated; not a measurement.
{"formula": "CuAl2O4", "space_group": "P1", "property": "magnetic ground state among collinear orders", "method": {"name": "r²SCAN+U (U = 3 eV on Cu)", "program": "dft", "known_error": "It can choose the wrong order, or give one to a crystal that really has none, and on three antiferromagnets of divalent Cu in our tests, r²SCAN with a U made the strongest coupling 1.3 to 1.9 times the measured one. Its competing phases and elements may have used any of our builds. Put on one zero, their energies agreed within 0.13 meV per atom in nine of ten, but about one magnetic run in fifty ended in another state."}, "notes": ["The moments are spins alone, and a site's is that within a sphere whose radius is about 0.4 of its atom's shortest bond.", "A label such as Cu6 counts that element's sites, in the structure's order.", "In our tests on ten oxides and oxychlorides of divalent Cu, the gap in r²SCAN with a U missed measured ones by 0.4 eV on average, and was from 1.0 too narrow to 0.4 too wide.", "With a U, an order of the d orbitals can distort a crystal far more than it really does."], "caution": "Some of these results are doubtful; see the notes after them.", "values": {"magnetic_order": "ferrimagnetic", "kind_of_order_is_decided_in_this_method": true, "net_moment_μB_per_formula_unit": 0.0, "site_moments_μB": {"Cu6": 0.72, "Cu5": -0.74, "Cu3": -0.71, "Cu2": 0.68, "Cu9": -0.71, "Cu8": 0.7, "Cu4": -0.68, "Cu1": 0.71, "Cu10": -0.68, "Cu7": 0.7, "O6": -0.04, "O36": -0.05, "O20": -0.06, "O38": 0.05, "O30": -0.06, "O28": 0.05, "O18": -0.11, "O17": -0.11, "O9": 0.11, "O10": 0.11, "O8": -0.04, "O7": -0.03, "O2": -0.12, "O1": -0.11, "O40": -0.05, "O34": 0.13, "O33": 0.1, "O32": 0.05, "O26": 0.03, "O25": 0.04, "O24": -0.05}, "list_of_orders": [{"order": "spins opposed in all of the Cu5–Cu7 pairs at 3.10 Å, none of the Cu7–Cu8 pairs at 3.24 Å, none of the Cu2–Cu9 pairs at 3.32 Å and all of the Cu5–Cu6 pairs at 3.61 Å", "energy_meV_per_magnetic_atom": -6.3}, {"order": "spins opposed in all of the Cu5–Cu7 pairs at 3.10 Å, none of the Cu7–Cu8 pairs at 3.24 Å, none of the Cu2–Cu9 pairs at 3.32 Å and none of the Cu5–Cu6 pairs at 3.61 Å", "energy_meV_per_magnetic_atom": -6.3}, {"order": "spins opposed in all of the Cu5–Cu7 pairs at 3.10 Å, all of the Cu7–Cu8 pairs at 3.24 Å and all of the Cu2–Cu9 pairs at 3.32 Å", "energy_meV_per_magnetic_atom": -5.8}, {"order": "the ground state's order (spins opposed in all of the Cu5–Cu7 pairs at 3.10 Å, none of the Cu7–Cu8 pairs at 3.24 Å and all of the Cu2–Cu9 pairs at 3.32 Å)", "energy_meV_per_magnetic_atom": -5.5}, {"order": "parallel spins", "energy_meV_per_magnetic_atom": 0}]}, "structure": {"cell": {"a": 5.68, "b": 5.71, "c": 23.467, "alpha": 89.78, "beta": 84.28, "gamma": 60.58}, "sites": [["Cu", "1a", 0, 0, 0], ["Cu", "1a", 0.0479, 0.4832, 0.9241], ["Cu", "1a", 0.2069, 0.3928, 0.2008], ["Cu", "1a", 0.2544, 0.8766, 0.1239], ["Cu", "1a", 0.3741, 0.3177, 0.4785], ["Cu", "1a", 0.4532, 0.2739, 0.324], ["Cu", "1a", 0.5982, 0.2142, 0.5983], ["Cu", "1a", 0.6521, 0.6741, 0.5261], ["Cu", "1a", 0.7961, 0.6074, 0.7998], ["Cu", "1a", 0.8467, 0.0856, 0.7233], ["Al", "1a", 0.0136, 0.9988, 0.498], ["Al", "1a", 0.0904, 0.7205, 0.5997], ["Al", "1a", 0.0971, 0.2074, 0.5986], ["Al", "1a", 0.1463, 0.9307, 0.2746], ["Al", "1a", 0.1905, 0.4096, 0.7012], ["Al", "1a", 0.291, 0.1142, 0.8002], ["Al", "1a", 0.2907, 0.6047, 0.7994], ["Al", "1a", 0.3925, 0.8085, 0.9015], ["Al", "1a", 0.4067, 0.7997, 0.3991], ["Al", "1a", 0.4935, 0.0007, 0.9995], ["Al", "1a", 0.4962, 0.5082, 0.9999], ["Al", "1a", 0.5303, 0.7447, 0.6771], ["Al", "1a", 0.5973, 0.2041, 0.1015], ["Al", "1a", 0.6998, 0.3957, 0.1996], ["Al", "1a", 0.7043, 0.901, 0.1992], ["Al", "1a", 0.7319, 0.1413, 0.8766], ["Al", "1a", 0.7992, 0.6076, 0.3012], ["Al", "1a", 0.9033, 0.7973, 0.3997], ["Al", "1a", 0.9042, 0.3063, 0.3991], ["Al", "1a", 0.9369, 0.5354, 0.0764], ["O", "1a", 0.0206, 0.7194, 0.7513], ["O", "1a", 0.0339, 0.246, 0.7486], ["O", "1a", 0.0625, 0.4751, 0.3528], ["O", "1a", 0.1007, 0.9552, 0.3514], ["O", "1a", 0.1041, 0.9519, 0.8496], ["O", "1a", 0.1103, 0.4508, 0.8418], ["O", "1a", 0.1928, 0.6888, 0.4448], ["O", "1a", 0.197, 0.1258, 0.4439], ["O", "1a", 0.2197, 0.1141, 0.9523], ["O", "1a", 0.2412, 0.6395, 0.9479], ["O", "1a", 0.2668, 0.8806, 0.5529], ["O", "1a", 0.271, 0.3789, 0.5608], ["O", "1a", 0.3091, 0.3463, 0.0492], ["O", "1a", 0.3172, 0.8433, 0.0422], ["O", "1a", 0.3585, 0.5757, 0.6534], ["O", "1a", 0.364, 0.083, 0.6526], ["O", "1a", 0.4232, 0.5067, 0.153], ["O", "1a", 0.4452, 0.0365, 0.1477], ["O", "1a", 0.4561, 0.2772, 0.754], ["O", "1a", 0.474, 0.769, 0.756], ["O", "1a", 0.5171, 0.7412, 0.2473], ["O", "1a", 0.5311, 0.2312, 0.2433], ["O", "1a", 0.5526, 0.9791, 0.8543], ["O", "1a", 0.5708, 0.4822, 0.851], ["O", "1a", 0.6155, 0.9136, 0.3511], ["O", "1a", 0.6156, 0.4778, 0.3504], ["O", "1a", 0.6592, 0.6733, 0.954], ["O", "1a", 0.6766, 0.1644, 0.9554], ["O", "1a", 0.7124, 0.6437, 0.4394], ["O", "1a", 0.7454, 0.1299, 0.4419], ["O", "1a", 0.7567, 0.374, 0.0542], ["O", "1a", 0.7765, 0.877, 0.0506], ["O", "1a", 0.8383, 0.8592, 0.5472], ["O", "1a", 0.8495, 0.3181, 0.5445], ["O", "1a", 0.865, 0.0688, 0.1537], ["O", "1a", 0.8813, 0.5591, 0.1546], ["O", "1a", 0.8986, 0.5602, 0.65], ["O", "1a", 0.9087, 0.0595, 0.6397], ["O", "1a", 0.9665, 0.7673, 0.2528], ["O", "1a", 0.9794, 0.276, 0.2508]], "relaxed_in": "r²SCAN+U (U = 3 eV on Cu)", "starting_structure": "a calculated one from the Materials Project"}, "ground_state": {"method": "r²SCAN+U", "program": "dft", "energy_above_hull_meV_per_atom": 69}, "notes_on_the_results": {"notes": ["By their coarse meshes of k-points, the list's energies can be several meV off.", "The crystal's relaxation began in space group Cm with 70 atoms in the primitive cell, and didn't keep that symmetry.", "Another structure of this formula, one from the Materials Project in space group I4_1/amd, lies 27 meV per atom below the crystal.", "Its opposed Cu moments are equal, as in an antiferromagnet, and it counts as ferrimagnetic only because no symmetry relates their sites. Spins are opposed in all of the Cu5–Cu7 pairs at 3.14 Å and in none of the Cu7–Cu8 pairs at 3.24 Å.", "No state is clearly lower than this one, of those found from 54 collinear starts. The list's distances and energies, per Cu, are from rougher runs with fewer k-points, on the structure relaxed from parallel spins. With the two compared states relaxed and with the full k-points, this state lies 6.9 meV per Cu below parallel spins. The list leaves out further states, from −5.4 up.", "The electrons with a U may settle in several states, and this is the lowest that a search found in this cell. The orbitals with a U have less symmetry than the starting structure, and the atoms were free to follow."]}}